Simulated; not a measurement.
{"formula": "KMgHBr2", "space_group": "P4/mmm", "property": "relaxed structure and formation energy", "method": {"name": "r²SCAN", "program": "dft", "known_error": "On oxides and halides in our tests, it missed measured formation enthalpies by 0.07 eV per atom and volumes by 1% on average. Its competing phases and elements may have used any of our builds. Put on one zero, their energies agreed within 0.13 meV per atom in nine of ten, but about one magnetic run in fifty ended in another state."}, "notes": ["A learned potential took the relaxation's first steps, and DFT finished it. No distortion of lower symmetry was looked for, except any that an order of spins or orbitals brings, so the crystal may be unstable against one.", "The hull is built from a list of measured and predicted phases of these elements, in the same method. Most of those were relaxed by a learned potential and then loosely by DFT, which in a few left the potential's cell as it was.", "The formation energy leaves out zero-point energy, which matters with so much hydrogen.", "The formation energy is relative to bcc K, hcp Mg, H₂ molecules and solid Br₂.", "Our list of phases has no other structure of this formula, so none was compared.", "The gap in r²SCAN is typically 20 to 30% too narrow, by our tests."], "structure": {"cell": {"a": 5.502, "c": 3.844}, "sites": [["K", "1a", 0, 0, 0], ["Mg", "1d", 0.5, 0.5, 0.5], ["H", "1c", 0.5, 0.5, 0], ["Br", "2e", 0, 0.5, 0.5]], "relaxed_in": "r²SCAN", "before_relaxation": {"source": "a calculated one from the Alexandria database", "space_group": "P4/mmm", "cell": {"a": 5.552, "c": 3.877}, "sites": [["K", "1a", 0, 0, 0], ["Mg", "1d", 0.5, 0.5, 0.5], ["H", "1c", 0.5, 0.5, 0], ["Br", "2e", 0, 0.5, 0.5]]}}, "values": {"formation_energy_eV_per_atom": -1.334, "energy_above_hull_meV_per_atom": 61, "cohesive_energy_eV_per_atom": 2.85, "band_gap_eV": 3.54, "gap_is_direct": false, "least_direct_gap_eV": 3.71, "density_g_per_cm3": 3.2, "volume_Å3_per_atom": 23.27, "magnetic_order": "none", "dimensions_of_bonding": 3, "is_polar": false, "nearest_neighbours_Å": {"Mg–H": 1.92, "Mg–Br": 2.75, "K–Br": 3.36}, "neighbours": {"K": "8 Br at 3.36 Å [KBr₈ cube]", "Mg": "2 H at 1.92 Å (180° apart) and 4 Br at 2.75 Å [MgH₂Br₄ octahedron]", "H": "2 Mg at 1.92 Å (180° apart)", "Br": "2 Mg at 2.75 Å (180° apart) and 4 K at 3.36 Å"}, "shortest_distances_of_other_pairs_Å": {"K–K": 3.84, "Mg–Mg": 3.84}, "lowest_mixture_of_other_formulas": [{"formula": "K4MgBr6", "space_group": "R-3c", "share_of_atoms": 0.367, "formation_energy_eV_per_atom": -1.919, "structure_is_from": "Alexandria"}, {"formula": "KMgBr3", "space_group": "Pnma", "share_of_atoms": 0.333, "formation_energy_eV_per_atom": -1.836, "structure_is_from": "Alexandria"}, {"formula": "MgH2", "space_group": "P4_2/mnm", "share_of_atoms": 0.3, "formation_energy_eV_per_atom": -0.265, "structure_is_from": "the Materials Project"}], "energy_above_that_mixture_meV_per_atom": 61}, "notes_on_the_results": {"notes": ["Through its 2 H and 4 Br, Mg shares corners with 6 Mg (Mg–H/Br–Mg 180°). That count leaves out K.", "No moments survive from a start with parallel spins.", "The band gap is indirect, from M to Z. The least direct gap lies at Z."]}, "run_times": {"relaxation_and_ground_state": ["The learned potential PET-MAD, first guess at the structure, which DFT may not use (5 atoms): 13 s on 4 vCPUs (AMD EPYC).", "r²SCAN single point, 2 runs (5 atoms): 9 s (72 k-points, spin-polarised) and 17 s (320 k-points) on 4 vCPUs (Intel Xeon).", "r²SCAN relaxation (5 atoms, 72 k-points, 4 steps): 8 s on 4 vCPUs (Intel Xeon).", "r²SCAN single point with band energies, 2 runs (5 atoms, 72 k-points): 4 s (bands at 6 k-points) and 8 s (bands at 59 k-points) on 4 vCPUs (Intel Xeon).", "Together these used 3.9 vCPU-minutes."]}}